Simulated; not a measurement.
{"material": "amorphous Si₃₆Al₃₅Hf₂₉ oxynitride with 20% N", "nominal_atomic_percent": {"Al": 13.16, "Hf": 10.91, "N": 12.48, "O": 49.91, "Si": 13.54}, "how_its_cells_were_made": "The learned potential PET-MAD-S 1.6 cooled 6 melts of about 101 atoms (starting temperature 4000 to 4400 K) at 88 to 98 K/ps, with its pressure corrected to DFT's, to 45% of their starting temperature, and then to 300 K in a few ps. VASP, in r²SCAN+rVV10 without spin, then relaxed each glass's atoms and volume at 0 K. Springs kept the hot anions from pairing. So fast a quench leaves more disorder than a real glass has, and the composition may really crystallise or unmix.", "cell": "Number 3 of 6. One cell's values scatter about the glass's.", "atoms_in_the_cell": {"Al": 13, "Hf": 11, "N": 13, "O": 50, "Si": 14}, "structure": {"method": "A learned potential's quench, last relaxed in r²SCAN+rVV10 by our DFT code.", "cubic_cell_side_angstrom": 10.721, "positions_angstrom": {"Al": [[5.76, 3.52, 6.18], [9.92, 5.97, 3.4], [6.42, 4.41, 3.4], [9.9, 0.55, 5.55], [5.65, 1.71, 4.01], [6.44, 8.02, 7.05], [0.79, 6.13, 1.02], [3.92, 2.38, 9.69], [4.36, 6.97, 0.73], [2.55, 1.56, 4.03], [7.05, 6.42, 9.85], [1.84, 4.62, 9.2], [4.56, 2.61, 1.61]], "Hf": [[6.17, 8.04, 3.88], [10.22, 2.13, 8.03], [0.43, 9.57, 7.43], [0.46, 9.38, 3.53], [9.07, 3.86, 5.49], [4.38, 5.84, 8.62], [0.97, 2.54, 0.38], [3.63, 9.89, 2.4], [5.85, 0.94, 7.69], [7.12, 1.22, 0.16], [0.68, 9.73, 0.01]], "N": [[9.8, 9.31, 9.23], [4.97, 8.21, 1.97], [4.72, 7.58, 6.12], [9.29, 0.25, 7.26], [7.1, 0.22, 9.14], [2.26, 6.18, 8.42], [9.17, 5.79, 5.1], [3.96, 1.23, 8.27], [7.71, 4.62, 10.21], [10.02, 7.84, 6.96], [5.82, 6.07, 4.1], [9.02, 3.79, 7.53], [3.16, 5.76, 4.34]], "O": [[7.12, 3.81, 5.05], [3.73, 7.63, 9.89], [3.57, 4.02, 9.13], [0.48, 10.06, 5.5], [0.46, 1.96, 2.24], [2.93, 1.56, 5.71], [4.66, 9.55, 4.4], [9.41, 10.62, 3.96], [1.27, 0.78, 7.66], [4.09, 4.2, 2.2], [7.78, 8.71, 8.02], [0.89, 6.3, 2.84], [8.8, 6.63, 9.3], [1.04, 7.48, 10.62], [7.65, 4.95, 2.27], [2.88, 6.47, 1.57], [5.78, 1.72, 5.84], [5.3, 5.83, 10.46], [10.25, 4.17, 3.56], [4.14, 1.27, 2.97], [6.25, 6.68, 8.21], [2.36, 8.33, 3.41], [0.3, 0.92, 10.21], [10.57, 9.36, 1.7], [1.24, 4.65, 0.19], [7.58, 7.99, 5.56], [5.63, 9.75, 6.89], [6.46, 3.13, 7.98], [7.45, 8.65, 2.52], [2.19, 3.21, 3.72], [4.72, 3.49, 4.54], [2.95, 2.25, 0.49], [6.84, 0.41, 3.8], [8.76, 2.23, 3.54], [10.37, 2.21, 5.86], [1.75, 9.01, 8.86], [8.62, 2.25, 9.51], [4.79, 5.01, 6.59], [6.88, 7.97, 0.0], [1.98, 0.05, 3.42], [8.44, 0.67, 1.53], [5.39, 2.28, 0.01], [2.54, 9.9, 0.81], [9.71, 5.92, 1.4], [3.02, 9.88, 6.63], [9.94, 7.87, 4.13], [0.95, 3.14, 8.98], [5.99, 10.42, 0.99], [9.5, 3.37, 1.14], [6.17, 2.73, 2.58]], "Si": [[2.45, 6.73, 3.12], [7.93, 3.61, 8.82], [2.17, 7.53, 9.4], [9.96, 2.9, 2.66], [8.56, 4.76, 0.95], [8.45, 10.17, 8.5], [6.42, 8.85, 1.24], [9.2, 7.86, 8.46], [3.46, 4.17, 3.69], [9.17, 7.38, 5.54], [2.79, 0.79, 7.1], [4.6, 6.09, 5.29], [8.25, 0.67, 3.12], [4.34, 9.22, 5.96]]}}, "density": {"method": "The volume that VASP's r²SCAN+rVV10 gave after the learned potential's quench.", "known_error": "It was 4% from the measured density (root mean square) in 45 oxide glasses and dense films.", "g_per_cm3": 4.97}, "thermal_conductivity": {"method": "Calculated by the harmonic theory of Allen and Feldman, in r²SCAN+rVV10 without spin, by our plane-wave PAW DFT code. That relaxed the cell's atoms again at its volume, to 0.003 eV/Å, and found its force constants by perturbation theory, at 500 eV and Γ. They were interpolated to 4×4×4 wavevectors, with the long-ranged forces of the Born charges. A mode's diffusivity sums its couplings to the others by the heat flux, and we gave that sum's delta function a Gaussian's standard deviation of 1.4 meV, which is four spacings of the lower half of the modes. The modes have Bose–Einstein statistics, and the structure is frozen at every temperature. Anharmonicity, the long free paths of sound waves, any electrons' heat and a film's interfaces are left out.", "known_error": "It usually reads low, and it failed its check on films. For about 55 bulk oxide glasses at room temperature, it gave a median 0.8 of the measured value, and 0.65 to 1.1 for eight in ten. About a quarter of those were measured as diffusivities, which we multiplied by our own heat capacities. For 19 oxide and nitride films the median was 0.8 too, but that range was 0.5 to 1.6, and it predicted the changes between one laboratory's films no better than assuming none. In–Zn and In–Ga–Zn oxides read 0.45 to 0.75, and no oxide of Hf or Zr could be checked. Other temperatures are nearly unchecked, and the cold values can be much lower still, as Si₃N₄'s was at 100 K.", "at_300_k_w_per_m_k": 0.769, "along_x_y_and_z_at_300_k_w_per_m_k": [0.717, 0.742, 0.849], "by_temperature_w_per_m_k": {"100 K": 0.337, "150 K": 0.488, "200 K": 0.608, "250 K": 0.699, "300 K": 0.769, "400 K": 0.864, "500 K": 0.921, "600 K": 0.958}}, "dielectric_response": {"method": "Perturbation theory in r²SCAN+rVV10 by our DFT code, on a shifted 2×2×2 mesh, with the ions' part from the harmonic modes at Γ. One soft mode can dominate that part in a cell.", "known_error": "These weren't themselves checked against measurements. In 356 oxide cells both constants were a median 2% above those of a method in VASP, whose static constant erred by about 25% against measured oxides. That one was 1.6 to 1.8 times too high for five of nine films with much La or Zr, and only 0.4 to 0.6 of the four highest measured constants, those of Nb₂O₅, SrTa₂O₆, LaLuO₃ and a bismuth borate.", "electronic_dielectric_constant": 3.41, "static_dielectric_constant": 9.91, "mean_born_charges_e": {"Al": 2.91, "Hf": 4.53, "N": -2.36, "O": -2.03, "Si": 3.17}}, "run_times": ["r²SCAN+rVV10 relaxation, perturbation theory with a field and Allen–Feldman sums in our DFT code (101 atoms): 515 s on 16 vCPUs (AMD EPYC)."]}